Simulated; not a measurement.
{"formula": "RbTlSnSe3", "space_group": "C2/m", "property": "Bader charges", "method": {"name": "r²SCAN+rVV10, with Bader's analysis of the density", "program": "our DFT code", "known_error": "In our tests on over 100 crystals, our DFT code's and VASP's mean charges of an element differed by 0.01 e in the median, and by about 0.3 e at most, in perchlorates, where our DFT code's match a calculation with all the electrons."}, "notes": ["Sites are numbered by element in the order of the structure's list, and are given only where an element's atoms differ by 0.05 e or more.", "A Bader charge is not an oxidation state: in a salt it's usually smaller, and in an alloy it also counts how the atoms share the space.", "Our own script averages the atoms' charges, and gives any maximum of the density on a bond between two like atoms of a non-metal or metalloid to those atoms.", "The values leave out spin–orbit coupling.", "The remaining notes are on the crystal's structure and ground state.", "The gap in r²SCAN+rVV10 is typically 20 to 30% too narrow, by our tests."], "structure": {"cell": {"a": 13.692, "b": 7.121, "c": 9.828, "beta": 121.95}, "sites": [["Rb", "4i", 0.0955, 0, 0.3789], ["Tl", "4i", 0.3189, 0, 0.1818], ["Sn", "4i", 0.376, 0, 0.812], ["Se", "4g", 0, 0.2294, 0], ["Se", "4i", 0.1868, 0, 0.7876], ["Se", "4i", 0.3956, 0, 0.575]], "relaxed_in": "r²SCAN+rVV10", "starting_structure": "a calculated one, made by putting other elements into a structure from the Materials Project or the Crystallography Open Database and relaxing it with the learned potential PET-OMat"}, "values": {"mean_charges_e": {"Rb": 0.81, "Tl": 0.6, "Sn": 1.24, "Se": -0.89}, "charges_of_unlike_sites_e": {"Se1": -0.84, "Se2": -0.9, "Se3": -0.92}, "mean_basin_volumes_Å3": {"Rb": 28.7, "Tl": 35.2, "Sn": 20.9, "Se": 39.5}}, "ground_state": {"method": "r²SCAN+rVV10", "program": "our DFT code", "energy_above_hull_meV_per_atom": 46, "magnetic_order": "none"}, "run_times": {"this_property": ["Our DFT code, r²SCAN+rVV10 single point with Bader charges (12 atoms, 108 k-points): 29 s on 16 vCPUs (Intel Xeon)."]}}